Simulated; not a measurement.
{"formula": "MgZnO2", "space_group": "Pmc2_1", "property": "a dopant's or impurity's charge states, levels and formation energy", "of": {"defect": "Cu on Zn's site"}, "series": ["Guests on Zn's site in MgZnO2 (Pmc2_1)", "Cu on Zn's site in different crystals"], "results": {"r²SCAN": {"method": {"name": "r²SCAN supercell at one k-point, searched from several starting structures in PBEsol, corrected for its size, and set against HSE06's band edges, with the energies of the states that are stable or nearly so from a larger supercell of 160 atoms", "program": "VASP 6.6.1 for the supercells and the alignment of the band edges, and our DFT code for the host's permittivities, gap in HSE06 and competing phases, with our own scripts for the search, the relaxations and the size correction", "known_error": "As it's run here, against 45 measured levels of 3d metals on a site (19 in Si or Ge), this method was 0.21 eV off on average, or 17% of the gap (101% at worst), and mostly too high, where guessing mid-gap is 24% off. Any that it didn't find in the gap (8) count as at its edge. That missed our pass mark, since it often mistook the change from one guest to another. As it's run here, 30 levels of 3d metals were 0.19 eV from measured ones on average, or 22% of their mean depth, and mostly too high. Any that it didn't find in the gap (1) count as at its edge. The tests of the method as it's run here weren't blind: the calculation, and our rules for which values count, were refined after results on those cases had been seen, though nothing was fitted to them. With earlier builds and no larger supercell, a blind test passed our mark on 28 levels of Ti to Cu, nearly all in tetrahedral semiconductors, whose depths were 0.18 eV from measured ones on average (21% of the mean depth), though both in gaps of over 3.5 eV were 0.8 eV too high. Formation energies were checked only for 8 interstitial 3d metals in Si, and were 0.43 eV (16%) from measured ones on average, and mostly too low.", "formation_energies": "They are VASP's, all lowered by 0.02 eV, which is our DFT code's difference from it on single points at a charge of 0, each with its own elements. That is because VASP's PAW files here are lighter."}, "values": {"host_band_gap_in_HSE06_eV": 3.87, "stable_charges": [1, 0, -1], "transition_levels": [{"charges": "+1/0", "above_valence_band_eV": 1.21, "below_conduction_band_eV": 2.66}, {"charges": "0/-1", "above_valence_band_eV": 3.24, "below_conduction_band_eV": 0.62}], "formation_energy_with_fermi_level_at_valence_band_top_eV": {"+1": -0.32, "0": 0.89, "-1": 4.13}, "formation_energy_with_fermi_level_in_mid_gap_eV": 0.89, "growth_for_these_energies": {"favours_the_defect": "most", "chemical_potentials_from_elements_at_0_K_eV": {"Cu": 0.0, "Zn": -1.71}, "in_equilibrium_with": ["the phases into which the crystal would decompose, in its place", "solid CuO from the Materials Project", "solid ZnO from the Materials Project"]}, "unpaired_electrons": {"+1": 2, "0": 1, "-1": 0}, "capture_of_a_carrier": {"charge_before": 1, "captures": "electron", "zero_phonon_line_eV": 2.66, "relaxation_energy_eV": 0.65, "mean_phonon_energy_meV": 68, "huang_rhys_factor": 9.5, "classical_barrier_to_nonradiative_capture_eV": 1.57, "emission_peak_if_radiative_eV": 2.01, "emission_width_at_300_K_eV": 0.53}}, "bader_charges": {"method": "Bader's partition of r²SCAN's density in our DFT code, on VASP's structures and spins, in units of e. They are usually much smaller than formal charges.", "by_the_cell's_charge": {"+1": {"guest": 1.32, "atom_that_it_replaces": 1.27, "nearest_neighbours": [{"element": "O", "count": 4, "mean_charge": -1.37, "in_the_perfect_crystal": -1.5}]}, "0": {"guest": 1.13, "atom_that_it_replaces": 1.27, "nearest_neighbours": [{"element": "O", "count": 4, "mean_charge": -1.47, "in_the_perfect_crystal": -1.5}]}, "−1": {"guest": 0.63, "atom_that_it_replaces": 1.27, "nearest_neighbours": [{"element": "O", "count": 4, "mean_charge": -1.52, "in_the_perfect_crystal": -1.5}]}}}, "second_code": {"method": "Our DFT code repeated the stable states in r²SCAN as single points on VASP's structures and spins, with its own PAW files and its own energies of the elements. It then searched each for a lower electronic state, with the spin free and the atoms held. The structures, the band edges, any change in a larger supercell and any hydrogen-like estimate are taken from the first calculation, so those aren't checked.", "levels_above_valence_band": {"(+1/0)": {"VASP_eV": 1.21, "dft_eV": 1.26, "difference_as_percent_of_the_gap": 1.3}, "(0/−1)": {"VASP_eV": 3.24, "dft_eV": 3.33, "difference_as_percent_of_the_gap": 2.2}}, "formation_energy_from_the_elements_in_mid_gap": {"VASP_eV": 2.63, "dft_eV": 2.61, "difference_as_percent": -0.9}, "search_by_charge": {"+1": "It found no state more than 0.05 eV lower.", "0": "It found no state more than 0.05 eV lower.", "−1": "It found no state more than 0.05 eV lower."}}, "g0w0": {"method": "Our DFT code ran G₀W₀ from r²SCAN, without spin–orbit coupling, on the host's own cell, with a k-mesh of 4×3×3, and on the defect's closed shells, with the supercell's 64 sites and one k-point. A closed shell's quasiparticle gives the level with the atoms held, and our own code corrects that for the cell's size, taking its charge as a point. VASP's energy of the relaxation that follows is added where an electron leaves, and subtracted where one arrives. A level that takes several electrons at once is the mean of its steps. These levels weren't converged in the cell's size or checked against measurements, and a d or f level can depend strongly on the functional from which G₀W₀ starts.", "host's_gap_eV": 4.8, "levels": {"(0/−1)": {"r²SCAN's_level_as_percent_of_HSE06's_gap": 84, "doubt": "Our DFT code warned of this quasiparticle, or it mixes several of r²SCAN's orbitals.", "G₀W₀'s_level_above_its_valence_band_eV": 4.65, "as_percent_of_its_gap": 97, "steps": [{"from_charge": -1, "to_charge": 0, "G₀W₀'s_level_with_the_atoms_held_eV": 3.81, "r²SCAN's_relaxation_energy_eV": 0.86, "change_in_a_larger_supercell_eV": -0.03}]}}}}, "HSE06": {"method": {"name": "HSE06 supercell at one k-point, with the atoms relaxed from where r²SCAN left them after a search in PBEsol, and also from where the other hybrid did, and corrected for its size, with r²SCAN's changes of energy in a larger supercell of 160 atoms", "program": "Our DFT code, after the semilocal runs in VASP 6.6.1, with our own scripts for the search, the relaxations and the size correction", "known_error": "As it's run here, against 45 measured levels of 3d metals on a site (19 in Si or Ge), this method was 0.18 eV off on average, or 16% of the gap (101% at worst), where guessing mid-gap is 24% off. Any that it didn't find in the gap (7) count as at its edge. That missed our pass mark, since it often mistook the change from one guest to another. As it's run here, 30 levels of 3d metals were 0.18 eV from measured ones on average, or 21% of their mean depth. Any that it didn't find in the gap (5) count as at its edge. The tests of the method as it's run here weren't blind: the calculation, and our rules for which values count, were refined after results on those cases had been seen, though nothing was fitted to them."}, "values": {"host_band_gap_eV": 3.87, "stable_charges": [1, 0, -1], "transition_levels": [{"charges": "+1/0", "above_valence_band_eV": 0.62, "below_conduction_band_eV": 3.24}, {"charges": "0/-1", "above_valence_band_eV": 3.39, "below_conduction_band_eV": 0.47}], "capture_of_a_carrier": {"charge_before": 1, "captures": "electron", "zero_phonon_line_eV": 3.24, "relaxation_energy_eV": 0.89, "mean_phonon_energy_meV": 73, "huang_rhys_factor": 12.2, "classical_barrier_to_nonradiative_capture_eV": 1.54, "emission_peak_if_radiative_eV": 2.35, "emission_width_at_300_K_eV": 0.64}}}, "DD-RSH-CAM": {"method": {"name": "DD-RSH-CAM supercell at one k-point, with the atoms relaxed from where r²SCAN left them after a search in PBEsol, and corrected for its size, with r²SCAN's changes of energy in a larger supercell of 160 atoms", "program": "Our DFT code, after the semilocal runs in VASP 6.6.1, with our own scripts for the search, the relaxations and the size correction", "known_error": "As it's run here, against 42 measured levels of 3d metals on a site (19 in Si or Ge), this method was 0.23 eV off on average, or 19% of the gap (89% at worst), where guessing mid-gap is 24% off. Any that it didn't find in the gap (7) count as at its edge. That missed our pass mark, since it often mistook the change from one guest to another. It gave no value for 3 more. As it's run here, 27 levels of 3d metals were 0.44 eV from measured ones on average, or 51% of their mean depth. We count that as a miss. Any that it didn't find in the gap (7) count as at its edge. It gave no value for 3 more, which may be the harder ones. The tests of the method as it's run here weren't blind: the calculation, and our rules for which values count, were refined after results on those cases had been seen, though nothing was fitted to them."}, "values": {"host_band_gap_eV": 5.73, "stable_charges": null, "transition_levels": [{"charges": "+1/0", "above_valence_band_eV": null, "below_conduction_band_eV": null}]}}}, "agreement": "The functionals r²SCAN and HSE06 agree that this defect can turn positive (a donor level) or negative (an acceptor level), and that it is stable at a charge of +1, 0 and −1. A level counts here however deep it is, and needn't dope the crystal. The defect has no settled list of charges in DD-RSH-CAM. Of the levels that can be compared, (+1/0) differs most: r²SCAN and HSE06 put it 31% and 16% of the way up their gaps, and differ by 15% of the gap. Levels that aren't settled in DD-RSH-CAM are left out of this comparison, and may differ more. These results aren't independent: the hybrids start from r²SCAN's structures and spins, or from each other's, and try no other charge, and r²SCAN takes HSE06's band edges. At a charge of +3 their spins differ, with a net moment of 0 μB in r²SCAN, 0 μB in HSE06 and 2 μB in DD-RSH-CAM.", "formation_energy_from_the_elements_in_mid_gap": {"about": "The guest comes from its element at 0 K, and any atom that it replaces returns to its own, so no compound limits their chemical potentials. The Fermi level is in the middle of HSE06's gap, and each method has its own lowest charge there. The elements have r²SCAN's structures and magnetic orders in each method, but for weak moments and moves worth under 0.05 eV, and any change that r²SCAN found in a larger supercell is added in each. Unless it's noted otherwise, the r²SCAN and rev-vdW-DF2 values are VASP's, shifted by our DFT code's difference from it on single points in r²SCAN. The HSE06 value comes from the same code and supercells as its levels, with no dispersion forces. The rev-vdW-DF2 value comes from single points in VASP on r²SCAN's structures and spins, at each charge within 0.5 eV of the lowest in r²SCAN. HSE06's and rev-vdW-DF2's formation energies haven't been checked against measurements.", "r²SCAN": {"program": "VASP, shifted towards our DFT code", "charge": 0, "energy_eV": 2.61}, "HSE06": {"program": "our DFT code", "charge": 0, "energy_eV": 2.32, "by_charge_with_fermi_level_at_valence_band_top_eV": {"+1": 1.7, "0": 2.32, "−1": 5.71}}, "rev-vdW-DF2": {"program": "VASP, shifted towards our DFT code", "charge": 0, "energy_eV": 2.67}, "agreement": {"on_the_sign": "they agree", "spread_eV": 0.35, "spread_as_percent_of_the_mean_size": 14}}, "explaining_quantities": {"about": "These are for the first supercell, and the charges that came out stable, except those whose energy is only an estimate. Each functional relaxes from the last one's structure, and stops once it's predicted to gain under 8 meV more (16 in r²SCAN, after its first step), so distances may be a few hundredths of an Å off its own minimum, or still the last one's. One k-point can split bonds that should be equal, by as much as 6% for a soft centre in a narrow gap, and so a splitting of that size doesn't show a real distortion. A guest's move off its site may be false too. Orbitals are Kohn–Sham ones at the supercell's one k-point, which misses the band edges, and count from that functional's own valence-band top with no correction for the cell's charge, so they aren't transition levels. The nearest atoms needn't all be bonded.", "host_band_edges_on_r²SCAN's_structure_with_the_mean_potentials_aligned": {"r²SCAN": {"valence_band_top_eV": 0.0, "conduction_band_bottom_eV": 2.66}, "HSE06": {"valence_band_top_eV": -0.92, "conduction_band_bottom_eV": 2.95}}, "host_static_permittivity_in_r²SCAN_principal_values": [6.5, 6.9, 7.7], "r²SCAN": {"moments_and_shares": "within VASP's atomic spheres", "nearest_atoms_of_the_replaced_atom_Å": {"O": [1.97, 1.98, 1.98, 1.99]}, "by_charge": {"+1": {"nearest_atoms_Å": {"O": [1.91, 1.92, 1.92, 1.92]}, "guest_off_its_site_Å": 0.07, "largest_move_of_a_host_atom_Å": 0.12, "the_cell's_moment_μB": 2, "moment_on_the_guest_μB": 0.9, "highest_filled_orbital": {"eV": -0.09, "percent_on_the_guest": 0}, "lowest_empty_orbital": {"eV": 0.37, "percent_on_the_guest": 49}}, "0": {"nearest_atoms_Å": {"O": [1.92, 1.99, 2.0, 2.02]}, "guest_off_its_site_Å": 0.06, "largest_move_of_a_host_atom_Å": 0.06, "the_cell's_moment_μB": 1, "moment_on_the_guest_μB": 0.68, "highest_filled_orbital": {"eV": 0.77, "percent_on_the_guest": 65}, "lowest_empty_orbital": {"eV": 1.42, "percent_on_the_guest": 74}}, "-1": {"nearest_atoms_Å": {"O": [2.04, 2.08, 2.1, 2.16]}, "guest_off_its_site_Å": 0.1, "largest_move_of_a_host_atom_Å": 0.14, "the_cell's_moment_μB": 0, "highest_filled_orbital": {"eV": 2.81, "percent_on_the_guest": 89}, "lowest_empty_orbital": {"eV": 3.62, "percent_on_the_guest": 4}}}}, "HSE06": {"moments_and_shares": "Hirshfeld's and Voronoi's, in our DFT code", "nearest_atoms_of_the_replaced_atom_Å": {"O": [1.97, 1.98, 1.98, 1.99]}, "by_charge": {"+1": {"nearest_atoms_Å": {"O": [1.89, 1.89, 1.89, 1.89]}, "guest_off_its_site_Å": 0.07, "largest_move_of_a_host_atom_Å": 0.14, "the_cell's_moment_μB": 2, "moment_on_the_guest_μB": 1.05, "highest_filled_orbital": {"eV": -0.09, "percent_on_the_guest": 0}, "lowest_empty_orbital": {"eV": 1.75, "percent_on_the_guest": 52}}, "0": {"nearest_atoms_Å": {"O": [1.92, 1.97, 1.99, 2.02]}, "guest_off_its_site_Å": 0.05, "largest_move_of_a_host_atom_Å": 0.05, "the_cell's_moment_μB": 1, "moment_on_the_guest_μB": 0.8, "highest_filled_orbital": {"eV": 0.3, "percent_on_the_guest": 30}, "lowest_empty_orbital": {"eV": 3.64, "percent_on_the_guest": 77}}, "-1": {"nearest_atoms_Å": {"O": [2.06, 2.1, 2.12, 2.17]}, "guest_off_its_site_Å": 0.09, "largest_move_of_a_host_atom_Å": 0.15, "the_cell's_moment_μB": 0, "highest_filled_orbital": {"eV": 2.5, "percent_on_the_guest": 80}, "lowest_empty_orbital": {"eV": 4.84, "percent_on_the_guest": 2}}}}, "DD-RSH-CAM": {"moments_and_shares": "Hirshfeld's and Voronoi's, in our DFT code", "nearest_atoms_of_the_replaced_atom_Å": {"O": [1.98, 1.98, 1.98, 1.99]}, "by_charge": {"+3": {"is_settled": false, "nearest_atoms_Å": {"O": [1.81, 1.81, 2.0, 2.4]}, "guest_off_its_site_Å": 0.86, "largest_move_of_a_host_atom_Å": 1.95, "the_cell's_moment_μB": 2, "moment_on_the_guest_μB": 0.88, "highest_filled_orbital": {"eV": -0.16, "percent_on_the_guest": 0}, "lowest_empty_orbital": {"eV": 4.47, "percent_on_the_guest": 1}}, "+1": {"is_settled": false, "nearest_atoms_Å": {"O": [1.85, 1.85, 1.86, 1.89]}, "guest_off_its_site_Å": 0.05, "largest_move_of_a_host_atom_Å": 0.18, "the_cell's_moment_μB": 2, "moment_on_the_guest_μB": 1.41, "highest_filled_orbital": {"eV": -0.15, "percent_on_the_guest": 0}, "lowest_empty_orbital": {"eV": 4.67, "percent_on_the_guest": 65}}, "0": {"is_settled": false, "nearest_atoms_Å": {"O": [1.93, 1.98, 2.0, 2.02]}, "guest_off_its_site_Å": 0.04, "largest_move_of_a_host_atom_Å": 0.03, "the_cell's_moment_μB": 1, "moment_on_the_guest_μB": 0.92, "highest_filled_orbital": {"eV": 0.05, "percent_on_the_guest": 8}, "lowest_empty_orbital": {"eV": 6.65, "percent_on_the_guest": 2}}}}}, "structure": {"host": {"relaxed_in": "r²SCAN", "relaxed_by": "our DFT code", "cell": {"a": 3.265, "b": 5.614, "c": 5.153}, "sites": [["Mg", "2a", 0, 0.1706, 0], ["Zn", "2b", 0.5, 0.333, 0.5002], ["O", "2a", 0, 0.1638, 0.6163], ["O", "2b", 0.5, 0.3324, 0.1146]], "starting_structure": "an ordered model of a disordered alloy, made by putting other elements into a structure from the Materials Project or the Crystallography Open Database and relaxing it with the learned potential PET-OMat"}, "defect_in_r²SCAN": {"supercell_vectors_Å": [[-6.529, 5.614, 5.153], [-6.529, 5.614, -5.153], [-6.529, -5.614, 5.153]], "the_16_nearest_atoms_from_the_guest_by_charge_Å": {"+1": [["O", -0.01, 1.84, 0.51], ["O", 0.0, -0.04, -1.92], ["O", -1.57, -0.98, 0.52], ["O", 1.57, -0.99, 0.52], ["O", 0.0, -0.04, 3.09], ["Zn", 0.0, 1.85, 2.54], ["Mg", 1.63, -0.96, 2.54], ["Mg", -1.63, -0.96, 2.54], ["Zn", -0.01, 1.86, -2.62], ["Mg", 1.65, 2.77, -0.06], ["Mg", -1.66, 2.77, -0.06], ["Mg", 1.64, -0.96, -2.61], ["Mg", -1.65, -0.96, -2.61], ["Zn", 3.27, -0.03, -0.05], ["Zn", -3.28, -0.03, -0.05], ["Mg", -1.63, -2.9, -0.06]], "0": [["O", -1.56, -0.98, 0.56], ["O", 0.0, 0.03, -1.99], ["O", 0.09, 1.92, 0.56], ["O", 1.67, -0.93, 0.63], ["Mg", -1.57, -0.9, 2.56], ["O", 0.05, 0.01, 3.16], ["Zn", 0.06, 1.89, 2.55], ["Mg", 1.65, -0.88, -2.56], ["Mg", -1.6, -0.9, -2.59], ["Zn", -3.2, 0.01, -0.02], ["Mg", -1.56, 2.8, -0.02], ["Zn", 0.05, 1.9, -2.58], ["Mg", 1.68, -0.89, 2.59], ["Mg", -1.57, -2.85, -0.03], ["Mg", 1.68, -2.8, 0.0], ["Mg", 1.71, 2.81, -0.02]], "-1": [["O", 1.71, -0.97, 0.56], ["O", -1.77, -0.95, 0.54], ["O", -0.05, 2.02, 0.55], ["O", -0.04, 0.06, -2.16], ["Mg", 1.58, -0.85, 2.49], ["Mg", -1.66, -0.85, 2.48], ["Zn", -0.04, 1.91, 2.49], ["O", -0.04, 0.04, 3.15], ["Mg", 1.59, -0.85, -2.62], ["Mg", 1.59, -2.78, -0.08], ["Mg", -1.67, -0.85, -2.61], ["Zn", 3.22, 0.05, -0.08], ["Mg", 1.58, 2.81, -0.08], ["Mg", -1.67, -2.77, -0.08], ["Zn", -0.04, 1.92, -2.64], ["Mg", -1.67, 2.82, -0.08]]}}}, "notes": {"on all the methods": ["Charges from +3 to −3 were calculated, in a supercell of 64 atoms whose images lie 10.0 Å apart. There, at one mean-value k-point, away from Γ, VASP relaxed 52 defect structures with PBEsol, and then, with r²SCAN, the best at each charge that the defect held. A relaxation stops, often at its first step in the second functional, once it is predicted to gain under 4 meV more in the first or 8 meV in the second (16 after its first step), and that gain is counted. One that runs out of steps may have up to 50 meV left. The size correction (after Kumagai and Oba) uses a static permittivity of 6.5 to 7.7 by axis. Of the structures in PBEsol, 12 began from random distortions, at charges of +1, 0 and −1. Where PBEsol left other forms near the best there, the lowest few were relaxed in r²SCAN too. Last, one in PBEsol began from the best structure of a nearby charge. That stage found no clearly lower state that is counted. Since the first supercell's size can decide between close structures, two more of them, at a charge of −1, were relaxed in r²SCAN in a larger one too. No clearly lower state came of that.", "Only the nearest neighbours are listed, so longer bonds may be left out.", "Every value leaves out spin–orbit coupling, which in r²SCAN hardly changes the host's gap.", "The host was relaxed with its symmetry kept. On a coarser k-mesh that both codes took, VASP's gap with the supercell's PAW files differs from our DFT code's in HSE06 by −0.040 eV (−1.0%), and in DD-RSH-CAM by −0.059 eV (−1.0%). The conduction-band bottom is set by our DFT code's gap, so depths below it from VASP's cells would change by as much against VASP's own.", "DD-RSH-CAM's share of exact exchange comes from the electronic permittivity in r²SCAN, and wasn't made self-consistent. Fitted to the screening in the random-phase approximation on r²SCAN's bands, its inverse range is 1.39 Å⁻¹.", "The search can still miss a lower structure. In 91 settled defects of a random sample, twelve further random starting structures at each charge that they held lowered the least energy at some Fermi level by over 0.1 eV in 11, in r²SCAN's first supercell. The median of those falls was 0.4 eV (17% of the gap), and the largest 1.9 eV. Counting unstable charges too, 27 of 424 states fell by over 0.1 eV. This record's values include no such further random structures.", "To scale any error here, 0.1 eV is 2.6% of this crystal's gap in HSE06. The tests and other runs of ours that the methods' notes cite mostly used earlier builds of the programs."], "on r²SCAN": ["Aligned by the mean electrostatic potential, HSE06's valence-band top lies 0.92 eV below r²SCAN's, and its conduction-band bottom 0.29 eV above r²SCAN's, whose gap is 2.66 eV with the supercell's settings. Unless it is said below, a deep level stays put while those edges move, so its depth changes by that edge's shift.", "With r²SCAN, VASP also relaxed the states that are stable or nearly so in a larger supercell, of 160 atoms whose images lie 13.1 Å apart, and corrected them likewise. That changed their energies by +0.01 eV at +1, +0.01 eV at 0 and −0.02 eV at −1. The results include those changes, while the structures and the relaxation that follows a capture are the first cell's. Any other charge takes the change of the nearest one that was repeated. Counting from the valence-band top, the first cell alone gave (+1/0) at 1.22 eV; (0/−1) at 3.27 eV.", "At a charge of −1, it has 4 O at 2.04 to 2.16 Å, where Zn had 4 O at 1.98 Å. At a charge of 0, with one unpaired electron and 71% of the atoms' spin on one Cu, it has 4 O at 1.92 to 2.02 Å, where Zn had 4 O at 1.98 Å. At a charge of +1, with two unpaired electrons and 48% of the atoms' spin on one Cu, it has 4 O at 1.92 Å, where Zn had 4 O at 1.98 Å.", "These energies put the crystal 51 meV per atom above its competing phases of other formulas, so it is taken as level with them, which narrows the chemical potentials' range or fixes them.", "At a charge of +1 the defect can capture an electron from the conduction-band bottom, which frees 2.66 eV. The atoms then move, by 1.3 amu^½ Å in mass-weighted distance, and give 0.65 eV to phonons, so the emission peaks at 2.01 eV. Of that relaxation, 0.31 eV is the correction for the cell's size, mostly for the ions' polarisation beyond it. The motion and its forces are only those within the cell. By the forces that set off that motion, the phonons' mean energy is 68 meV, and so the Huang–Rhys factor is 9.5. That makes the band 0.49 eV wide at half its height in the cold, and 0.53 eV at 300 K. The two states' parabolas cross 1.6 eV up, which is the classical barrier to capture without light. Any error in HSE06's gap passes into these energies. Stiff modes rule the phonons' mean energy, so the Huang–Rhys factor is a lower bound. This isn't the light of a transition within Cu's own d or f shells, which wasn't calculated. In our tests of an earlier version of this method in GaN, emission peaks were 0.15 to 0.9 eV too low, or 4 to 26% of its gap.", "Where Cu has a partly filled d or f shell, its levels are less sure, since r²SCAN misplaces such a shell.", "No formation energy is given at a charge of +3, where the spin that lay lowest in PBEsol had some of its charge in a band, so that the one that was kept may be an excited state.", "O₂ is taken as no richer than at 1000 K and 1 bar, and all else is at 0 K. With the Fermi level less than 0.32 eV above the valence-band top its energy is below zero, so it would form until it had pushed the Fermi level back. No growth is in equilibrium with so unstable a crystal. ", "HSE06 often makes so wide a gap too narrow, by a few tenths of an eV or, in the widest, by over 2 eV, so levels may lie further from one edge or both than is given, and one just inside the true gap may be missed. The edges' error also passes into the formation energies of charged states, and of those with a shallow or localised carrier.", "The chemical potentials rest on energies at 0 K in r²SCAN, by our DFT code, of the elements, the host and any competing phases, each relaxed within its symmetry and searched for lower magnetic states in small cells. Those phases were picked from lists of known and predicted crystals by earlier calculations and learned potentials' estimates, so one may have been missed. Unmeasured cells that seem to be only the host with a little of the guest weren't counted.", "The formation energy depends only on the difference between the two chemical potentials, and other pairs may give the same."], "on HSE06": ["Our DFT code then relaxed the perfect cell and six of the defect's structures in HSE06, on the same lattice. The perfect cell's atoms moved by up to 0.01 Å, which gained 0.01 eV, and the defect's structures were given the same moves beforehand. The valence-band top and the gap of 3.87 eV are HSE06's by our DFT code for the crystal's own cell, whose atoms were relaxed likewise, but on a k-mesh and with its symmetry kept. That hardly changed the gap.", "At each structure's end our DFT code searched for a lower electronic state, with the net spin free. The atoms were held in that search, so it can miss a state that is lower only once they have moved. At a charge of +3 the state that counts is that search's, with opposed moments and no net spin, and lies 0.17 eV below the state with no net spin from which the search began, which is part of its gain on relaxing.", "At a charge of +3 the defect was also relaxed from the structure and spin that it has in DD-RSH-CAM, which gave no clearly lower state that it holds tightly.", "With r²SCAN, VASP also relaxed the states that are stable or nearly so in a larger supercell, of 160 atoms whose images lie 13.1 Å apart, and corrected them likewise. That changed their energies by +0.01 eV at +1, +0.01 eV at 0 and −0.02 eV at −1. HSE06 wasn't run in that cell, and its energies at those charges are given the same changes. Any other charge takes the change of the nearest one that was repeated.", "As the Fermi level rises through the gap, the defect's charge goes from +1 to 0, then −1. (+1/0) lies 0.62 eV above the valence-band top and 3.24 eV below the conduction-band bottom. (0/−1) lies 3.39 eV above the valence-band top and 0.47 eV below the conduction-band bottom.", "Counting from the valence-band top, the study from r²SCAN's energies, in the same gap, has (+1/0) at 1.21 eV; (0/−1) at 3.24 eV.", "At a charge of −1, it has 4 O at 2.06 to 2.17 Å, where Zn had 4 O at 1.98 Å. At a charge of 0, with one unpaired electron and 80% of the atoms' spin on one Cu, it has 4 O at 1.92 to 2.02 Å, where Zn had 4 O at 1.98 Å. At a charge of +1, with two unpaired electrons and 53% of the atoms' spin on one Cu, it has 4 O at 1.89 Å, where Zn had 4 O at 1.98 Å.", "The defect's own relaxation in HSE06 gained 0.28 eV at +3, 0.05 eV at +1, 0.01 eV at 0 and 0.02 eV at −1.", "At a charge of +1 the defect can capture an electron from the conduction-band bottom, which frees 3.24 eV. The atoms then move, by 1.4 amu^½ Å in mass-weighted distance, and give 0.89 eV to phonons, so the emission peaks at 2.35 eV. Of that relaxation, 0.34 eV is the correction for the cell's size, mostly for the ions' polarisation beyond it. The motion and its forces are only those within the cell. By the forces that set off that motion, the phonons' mean energy is 73 meV, and so the Huang–Rhys factor is 12. That makes the band 0.60 eV wide at half its height in the cold, and 0.64 eV at 300 K. The two states' parabolas cross 1.5 eV up, which is the classical barrier to capture without light. Any error in HSE06's gap passes into these energies. Stiff modes rule the phonons' mean energy, so the Huang–Rhys factor is a lower bound. This isn't the light of a transition within Cu's own d or f shells, which wasn't calculated. This hybrid's light, as it's calculated here, wasn't checked against measurement.", "Where Cu has a partly filled d or f shell, its levels are less sure, since its starting structures and spins come from semilocal functionals, and a hybrid too can misplace such a shell.", "HSE06 often makes so wide a gap too narrow, by a few tenths of an eV or, in the widest, by over 2 eV, so levels may lie further from one edge or both than is given, and one just inside the true gap may be missed."], "on DD-RSH-CAM": ["Our DFT code then relaxed the perfect cell and five of the defect's structures in DD-RSH-CAM, on the same lattice. The perfect cell's atoms moved by up to 0.01 Å, which gained 0.01 eV, and the defect's structures were given the same moves beforehand. The valence-band top and the gap of 5.73 eV are DD-RSH-CAM's by our DFT code for the crystal's own cell, whose atoms were relaxed likewise, but on a k-mesh and with its symmetry kept. That widened the gap by 0.01 eV. DD-RSH-CAM's share of exact exchange falls from 100% at short range to 30% at long range, which is the inverse of the crystal's electronic permittivity, and is half way between at 0.3 Å.", "At a charge of +3, some of the holes are in a bond between the host's own O atoms. In DD-RSH-CAM the lowest such bond that we found in the perfect crystal, calculated likewise, has its own level (+2/0) 0.93 eV above the valence-band top. The defect's state in DD-RSH-CAM lies 0.19 eV higher than it would with such holes in such bonds far away (by that bond's energy in the first supercell), so they are taken as the host's, and that method counts no charge from +3 up. Whether a charge more positive than +1 is stable isn't known.", "At each structure's end our DFT code searched for a lower electronic state, with the net spin free. The atoms were held in that search, so it can miss a state that is lower only once they have moved. At a charge of +3 the state that counts is that search's, with two unpaired electrons, and lies 1.71 eV below the state with no net spin from which the search began, which is part of its gain on relaxing.", "With r²SCAN, VASP also relaxed the states that are stable or nearly so in a larger supercell, of 160 atoms whose images lie 13.1 Å apart, and corrected them likewise. That changed their energies by +0.01 eV at +1, +0.01 eV at 0 and −0.02 eV at −1. DD-RSH-CAM wasn't run in that cell, and its energies at those charges are given the same changes. Any other charge takes the change of the nearest one that was repeated.", "As the Fermi level rises through the gap, the defect's charge seems to go from +3 to +1, then 0. (+3/+1) isn't settled: at a charge of +2, a further electron may well be held like the one before it, but this method can't show by how much. Whatever that state's energy, the charges +3 and +1 cross 0.78 eV above the valence-band top and 4.95 eV below the conduction-band bottom. The charge of +1 may not be stable at all, since the state at a charge of +2 may lie lower. (+1/0) isn't settled, and came out 1.28 eV above the valence-band top and 4.45 eV below the conduction-band bottom. No negative state was found to be stable in the gap (though the crossing (0/−1) lies only 0.11 eV inside the conduction band).", "Counting from the valence-band top, the study from r²SCAN's energies, in HSE06's gap of 3.9 eV, has (+1/0) at 1.21 eV; (0/−1) at 3.24 eV. That puts (+1/0) 2.66 eV and (0/−1) 0.62 eV below HSE06's conduction-band bottom.", "At a charge of 0, with one unpaired electron and 92% of the atoms' spin on one Cu, it has 4 O at 1.93 to 2.02 Å, where Zn had 4 O at 1.98 Å. At a charge of +1, with two unpaired electrons and 70% of the atoms' spin on one Cu, it has 4 O at 1.85 to 1.89 Å, where Zn had 4 O at 1.98 Å. At a charge of +3, with two unpaired electrons and 77% of the atoms' spin on one Cu and one O, it has 3 O at 1.81 to 2.00 Å, where Zn had 4 O at 1.98 Å (of which 1 O is now 2.87 Å away), and lies 0.9 Å off the site, and one O atom has moved 2.0 Å off its site, and two O have formed a bond of 1.29 Å.", "The defect's own relaxation in DD-RSH-CAM gained 1.99 eV at +3, 0.17 eV at +1, 0.02 eV at 0 and 0.05 eV at −1.", "The following capture's numbers are only for information, and aren't settled, since its level isn't. At a charge of +1 the defect can capture an electron from the conduction-band bottom, which frees 4.45 eV. The atoms then move, by 1.5 amu^½ Å in mass-weighted distance, and give 1.22 eV to phonons, so the emission peaks at 3.23 eV. Of that relaxation, 0.36 eV is the correction for the cell's size, mostly for the ions' polarisation beyond it. The motion and its forces are only those within the cell. By the forces that set off that motion, the phonons' mean energy is 78 meV, and so the Huang–Rhys factor is 16. That makes the band 0.73 eV wide at half its height in the cold, and 0.76 eV at 300 K. The two states' parabolas cross 2.1 eV up, which is the classical barrier to capture without light. Any error in DD-RSH-CAM's gap passes into these energies.", "Where Cu has a partly filled d or f shell, its levels are less sure, since its starting structures and spins come from semilocal functionals, and a hybrid too can misplace such a shell.", "In our tests on oxides of Zn, Cd or main-group metals, DD-RSH-CAM's gap was usually wider than the measured one, in nine of them by 0.7 eV on average. So this gap may be too wide, and levels may lie nearer one edge or both than is given.", "The search can miss holes that are trapped on separate anions, and the hybrid was given a further start for them only where its notes say so, on one choice of atoms. So a state with several holes may lie lower than any here, by some tenths of an eV or more, which would move or add levels on the valence band's side.", "No charge more positive than +3 was calculated, though it may reach one, so a level may be missing, and the formation energy too high."]}, "run_times": ["HSE06 single point, with a search for lower states, in our DFT code, 2 runs (64 atoms): 159 to 707 s each on 8 vCPUs (AMD EPYC).", "HSE06 relaxation, with a search for lower states, in our DFT code, 7 runs (64 atoms): 133 to 3,295 s each on 8 vCPUs (AMD EPYC, Intel Xeon).", "HSE06 band edges of the host in our DFT code (8 atoms): 12 s on 16 vCPUs (AMD EPYC).", "HSE06 relaxation of the host's own cell in our DFT code (8 atoms): 16 s on 8 vCPUs (AMD EPYC).", "HSE06 band edges of the host in our DFT code (8 atoms): 24 s on 8 vCPUs (AMD EPYC).", "DD-RSH-CAM single point, with a search for lower states, in our DFT code, 2 runs (64 atoms): 240 to 1,157 s each on 8 vCPUs (AMD EPYC).", "DD-RSH-CAM relaxation, with a search for lower states, in our DFT code, 6 runs (64 atoms): 191 to 4,612 s each on 8 vCPUs (AMD EPYC, Intel Xeon).", "DD-RSH-CAM band edges of the host in our DFT code (8 atoms): 14 s on 16 vCPUs (AMD EPYC).", "DD-RSH-CAM relaxation of the host's own cell in our DFT code (8 atoms): 81 s on 8 vCPUs (Intel Xeon).", "DD-RSH-CAM band edges of the host in our DFT code (8 atoms): 54 s on 8 vCPUs (Intel Xeon).", "HSE06 single point of a reference in our DFT code, 2 runs (1 to 2 atoms): 28 to 38 s each on 8 vCPUs (AMD EPYC).", "r²SCAN single point, with a search for lower states, in our DFT code, 4 runs (64 atoms): 27 to 203 s each on 8 vCPUs (AMD EPYC, Intel Xeon).", "r²SCAN single point of a reference in our DFT code, 2 runs (1 to 2 atoms): 4 to 6 s each on 8 vCPUs (AMD EPYC).", "G₀W₀ of the host in our DFT code (8 atoms): 10 s on 16 vCPUs (AMD EPYC).", "G₀W₀ of a doped supercell in our DFT code (64 atoms): 135 s on 16 vCPUs (Intel Xeon)."]}